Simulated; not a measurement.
{"formula": "Sr2AgBi", "space_group": "Fm-3m", "property": "spin–orbit splittings at the band edges", "method": {"name": "r²SCAN with spin–orbit coupling", "program": "dft", "known_error": "In our tests on 11 semiconductors with no atom heavier than tellurium, r²SCAN's split-off energies were typically 5% under the measured ones (in Carrier and Wei, arXiv:cond-mat/0403409), while its gaps are usually too narrow, and its spin splittings have had only one test against measurement (Sakano et al., arXiv:1205.3005)."}, "notes": ["The bands, and so the gap, were made self-consistent with spin–orbit coupling, with no atom moved."], "caution": "The crystal's structure or ground state is in some doubt; see the notes after the results.", "values": {"r²SCAN_gap_without_the_coupling_eV": 0.1, "r²SCAN_gap_with_the_coupling_eV": 0.0}, "structure": {"cell": {"a": 7.978}, "sites": [["Sr", "8c", 0.25, 0.25, 0.25], ["Ag", "4a", 0, 0, 0], ["Bi", "4b", 0.5, 0.5, 0.5]], "relaxed_in": "r²SCAN+rVV10", "starting_structure": "a calculated one from the Alexandria database"}, "ground_state": {"method": "r²SCAN+rVV10", "program": "dft", "energy_above_hull_meV_per_atom": 78, "magnetic_order": "none"}, "notes_on_the_results": {"notes": ["With the coupling any gap is under 0.05 eV in this functional, so there are no band edges to tell of.", "The remaining notes are on the crystal's structure and ground state.", "In r²SCAN+rVV10, a gap as narrow as this crystal's is often half the real one, or less."]}, "run_times": {"this_property": ["r²SCAN single point, 2 runs (4 atoms): 5 s (4×4×4 k-mesh) and 6 s (7×7×7 k-mesh) on 4 vCPUs (AMD EPYC).", "r²SCAN single point with band energies, 4 runs (4 atoms, 6×6×6 k-mesh): from 6 s (bands at 26 k-points) to 8 s (bands at 47 k-points) on 4 vCPUs (AMD EPYC), summing to 28 s.", "r²SCAN+SOC single point with band energies (4 atoms, 5×5×5 k-mesh, with a search for the band edges over many further k-points): 4 s on 16 vCPUs (AMD EPYC).", "Together these used 3.7 vCPU-minutes."]}}